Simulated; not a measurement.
{"material": "amorphous SiO₂/largely crystalline HfO₂ with an oxide layer of 75% Ce and 25% Ga", "family": "dipole layers between amorphous silica and largely crystalline hafnia", "design": {"dopant": "Ce", "codopant": "Ga", "share": 25}, "added_cations_1e14_per_cm2": {"Ce": 5.44, "Ga": 1.81}, "method": "Learned potentials made this structure. NEP89 quenched the two films, and PET-MAD relaxed them, and then, with every mass set to 25 u, melted the middle of the stack at 5000 K, held it at 3200 K for 4.5 ps, cooled it to 1400 K in 9 ps and then to 100 K, and relaxed it. r²SCAN at 500 eV (PAW, Γ point, dipole correction) then relaxed it for up to 12 steps, towards 0.12 eV/Å. Atoms tagged 0 stayed where the potentials put them, and those tagged 2 moved as one body. The undoped stacks' and crystalline oxides' values were calculated beforehand in the DFT code, with the same PAW files. A threshold shift is the vacuum step of a blank, which is the same stack with a layer of HfO₂, less this stack's.", "check_against_measurements": "This method missed its check: for six elements, differences between mean shifts were 0.32 V off, where 0.25 was allowed and predicting no change gives 0.44. That supports a large change's direction, and not its size. The other quantities are unchecked. No measured shift was compared for Ce. No measured shift was compared for Ga.", "limits": "There is no silicon channel, gate metal or fixed charge, and the layer was put at the interface by hand. The potentials have no explicit long-range electrostatics. PET-MAD's energies favour large dipoles more than r²SCAN's do, so it probably exaggerates differences between layers. The slab's free faces can set its gap. The melt's height is fixed by an assumed volume for each oxide, which the added thickness mostly repeats.", "note": "This is one small glass. Its step scatters from glass to glass by 0.6 to 1.2 V, depending on the layer, so only the mean of many is a prediction. A state's shares are as the DFT code divides it among the atoms, and another division would give other shares.", "zero_of_the_shifts": "The blank only adds HfO₂ to HfO₂, which should shift nothing, yet its vacuum step lies 0.26 ± 0.05 V from that of the stack with no layer, for an unknown cause. So the zero of these shifts is unsure by about that much, and those from the blank were mostly more negative than the measured ones.", "threshold_shift_of_all_cells_V": {"mean": -0.463, "standard_error": 0.065, "cells": 123, "mean_from_the_stack_with_no_layer": -0.201}, "r2SCAN": {"vacuum_step_hafnia_less_silica_eV": -1.556, "slab_gap_eV": 1.513, "highest_filled_state_shares": {"O": 0.91, "Si": 0.0, "Hf": 0.02, "Ga": 0.0, "Ce": 0.06}, "lowest_empty_state_shares": {"O": 0.03, "Si": 0.0, "Hf": 0.0, "Ga": 0.0, "Ce": 0.96}, "threshold_shift_V": 0.327, "largest_force_left_eV_per_angstrom": 0.09, "dopants": {"Ce": {"effective_coordination_number": 4.49, "oxygen_bond_angstrom": 2.187, "share_of_its_oxygens_on_Si": 0.34, "share_of_its_oxygens_on_Hf": 0.69}, "Ga": {"effective_coordination_number": 4.19, "oxygen_bond_angstrom": 1.881, "share_of_its_oxygens_on_Si": 0.0, "share_of_its_oxygens_on_Hf": 0.89}}, "Si_O_Si_bridges": 43, "oxygens_on_one_Si": 10, "O_O_bonds": 0}, "structure_from_the_learned_potentials": {"cell_angstrom": [10.5, 10.5, 29.0], "elements": "O Si O O Si Si O O O O O Si O Si O Si O O Si O O O O Si Si O Si O Si O Si O O O Si Si O O Si O O O Si O Si O Si Si Si O O O Si Si O O O Si O O O O O O O Si O O O O O O O O O Hf Hf O O O O O O O O Hf O O O O O O O Hf O O O O O O Hf Hf O O O O Hf O Hf Hf O O O Hf Hf O O O O Hf O O O Hf O Hf O O O Hf Hf Hf O Hf O Hf O Hf Hf Hf Hf O O Hf Ga O O Ce O O O O Ce Ce O O O O O O Ce Ce Ce O O O Ga", "tags": "10000011001001100010110110111100101010111001000100110000111000100000101021221112222212211222121221111221111112211112122111212222222222111122111111111111111111111111111", "positions_angstrom": [[8.361, 9.436, 9.465], [5.124, 1.172, 6.054], [5.323, 3.706, 8.392], [8.865, 1.651, 5.757], [7.66, 2.62, 6.276], [10.136, 1.412, 6.727], [5.755, 6.801, 18.459], [3.627, 0.858, 10.025], [8.237, 4.099, 6.024], [4.528, 6.225, 8.398], [3.985, 4.024, 13.942], [8.641, 9.618, 7.884], [7.549, 8.554, 5.033], [2.764, 3.428, 13.081], [2.369, 10.045, 12.618], [0.167, 6.698, 8.418], [8.772, 8.165, 7.182], [3.753, 8.69, 8.859], [2.895, 10.06, 9.269], [9.89, 0.076, 7.606], [0.02, 4.24, 10.125], [8.797, 7.119, 14.935], [0.75, 8.021, 7.622], [9.81, 7.266, 11.395], [1.053, 9.78, 11.732], [2.434, 0.303, 7.918], [7.306, 8.632, 10.431], [8.245, 7.653, 11.341], [3.603, 7.729, 16.025], [3.262, 3.862, 9.608], [5.025, 7.752, 8.443], [9.002, 6.321, 5.214], [6.107, 1.901, 10.145], [10.246, 2.674, 7.756], [9.396, 1.68, 11.755], [6.013, 2.256, 8.589], [9.98, 3.089, 12.398], [3.163, 4.462, 6.995], [10.49, 2.766, 9.386], [4.561, 6.487, 15.671], [0.262, 8.362, 12.154], [3.552, 1.296, 5.674], [1.809, 5.321, 6.693], [2.384, 7.83, 14.95], [9.44, 5.14, 6.242], [1.423, 5.681, 8.246], [2.34, 0.419, 6.308], [0.194, 4.398, 11.76], [8.935, 7.883, 5.574], [7.305, 10.165, 7.16], [1.627, 9.619, 10.195], [3.041, 7.526, 17.555], [4.047, 4.688, 8.387], [1.264, 8.144, 6.073], [5.156, 1.198, 7.692], [0.493, 4.634, 5.972], [6.252, 7.821, 9.496], [2.961, 2.382, 10.263], [9.331, 1.927, 10.134], [9.471, 5.82, 7.72], [0.996, 1.225, 5.903], [10.416, 8.448, 5.169], [1.732, 4.448, 12.303], [2.024, 6.709, 5.826], [6.22, 2.295, 5.564], [6.49, 9.203, 6.112], [7.465, 2.416, 7.88], [5.609, 8.139, 6.967], [10.343, 7.136, 9.893], [2.268, 9.375, 5.786], [1.411, 2.117, 9.865], [5.518, 10.246, 5.377], [4.501, 5.044, 23.917], [0.735, 6.552, 18.494], [6.985, 10.293, 22.15], [8.46, 3.294, 23.536], [9.615, 6.721, 19.785], [9.97, 1.921, 15.985], [0.681, 10.051, 14.717], [1.735, 3.29, 22.151], [4.503, 8.542, 23.914], [6.982, 3.295, 22.154], [9.708, 3.302, 21.949], [4.503, 1.543, 23.914], [0.175, 8.393, 16.726], [5.87, 5.044, 22.444], [4.461, 10.296, 21.957], [0.559, 3.314, 18.182], [5.646, 4.966, 20.329], [1.736, 6.79, 22.153], [2.061, 1.538, 23.964], [9.755, 1.546, 23.903], [6.824, 8.492, 16.561], [0.622, 5.041, 22.436], [6.252, 1.574, 16.574], [7.315, 8.545, 23.965], [2.06, 5.038, 23.966], [0.39, 1.569, 20.261], [3.135, 1.712, 19.727], [8.076, 3.292, 18.318], [1.606, 1.395, 18.46], [0.625, 8.54, 22.434], [4.457, 6.796, 21.959], [8.068, 10.402, 18.163], [5.54, 10.207, 18.285], [8.384, 5.082, 20.062], [0.983, 3.168, 15.833], [6.762, 5.195, 16.474], [6.857, 8.576, 18.626], [0.626, 1.54, 22.433], [7.316, 1.543, 23.964], [1.887, 2.486, 14.087], [0.188, 10.435, 18.26], [9.395, 10.338, 19.854], [4.357, 3.331, 19.897], [2.061, 8.542, 23.965], [2.212, 1.646, 16.556], [6.984, 6.793, 22.155], [1.738, 10.291, 22.148], [6.02, 10.322, 15.753], [6.428, 9.578, 11.383], [5.575, 8.658, 20.304], [9.754, 5.046, 23.91], [9.545, 3.293, 19.815], [9.756, 8.542, 23.905], [8.461, 6.792, 23.538], [4.456, 3.299, 21.959], [9.708, 6.794, 21.949], [7.314, 5.043, 23.967], [3.206, 3.289, 23.543], [8.462, 10.292, 23.535], [5.873, 1.543, 22.443], [9.711, 10.294, 21.949], [3.208, 10.29, 23.54], [0.332, 8.562, 20.174], [6.962, 5.043, 18.598], [2.714, 10.186, 18.296], [1.399, 8.577, 18.355], [3.207, 6.79, 23.543], [5.874, 8.544, 22.442], [4.172, 10.27, 19.766], [0.343, 4.942, 20.331], [2.643, 4.372, 16.872], [6.864, 1.622, 18.489], [1.57, 4.906, 18.428], [5.628, 1.578, 20.21], [5.442, 3.511, 18.217], [4.655, 4.411, 16.004], [10.445, 0.449, 11.947], [3.017, 4.798, 19.575], [4.988, 0.538, 14.067], [3.39, 2.514, 11.848], [2.629, 0.087, 14.666], [5.894, 0.982, 12.075], [8.279, 6.743, 18.094], [8.358, 8.529, 19.986], [7.787, 10.328, 14.869], [4.227, 9.233, 15.855], [2.979, 8.556, 20.07], [7.942, 1.425, 12.369], [4.071, 6.832, 19.736], [0.336, 7.093, 14.873], [9.479, 10.37, 16.046], [0.474, 5.048, 15.323], [10.053, 5.852, 12.184], [8.356, 1.557, 20.081], [7.59, 6.833, 16.229]]}, "structure_after_r2SCAN": {"cell_angstrom": [10.5, 10.5, 29.0], "elements": "O Si O O Si Si O O O O O Si O Si O Si O O Si O O O O Si Si O Si O Si O Si O O O Si Si O O Si O O O Si O Si O Si Si Si O O O Si Si O O O Si O O O O O O O Si O O O O O O O O O Hf Hf O O O O O O O O Hf O O O O O O O Hf O O O O O O Hf Hf O O O O Hf O Hf Hf O O O Hf Hf O O O O Hf O O O Hf O Hf O O O Hf Hf Hf O Hf O Hf O Hf Hf Hf Hf O O Hf Ga O O Ce O O O O Ce Ce O O O O O O Ce Ce Ce O O O Ga", "tags": "10000011001001100010110110111100101010111001000100110000111000100000101021221112222212211222121221111221111112211112122111212222222222111122111111111111111111111111111", "positions_angstrom": [[8.353, 9.441, 9.466], [5.124, 1.172, 6.054], [5.323, 3.706, 8.392], [8.865, 1.651, 5.757], [7.66, 2.62, 6.276], [10.136, 1.412, 6.727], [5.565, 6.762, 18.303], [3.591, 0.842, 10.034], [8.237, 4.099, 6.024], [4.528, 6.225, 8.398], [3.864, 4.091, 13.854], [8.641, 9.618, 7.884], [7.549, 8.554, 5.033], [2.653, 3.461, 13.01], [2.285, 10.05, 12.567], [0.167, 6.698, 8.418], [8.772, 8.165, 7.182], [3.753, 8.69, 8.859], [2.873, 10.044, 9.263], [9.89, 0.076, 7.606], [-0.045, 4.255, 10.088], [8.582, 7.156, 14.767], [0.75, 8.021, 7.622], [9.741, 7.271, 11.363], [0.981, 9.774, 11.674], [2.434, 0.303, 7.918], [7.274, 8.656, 10.418], [8.184, 7.665, 11.342], [3.408, 7.741, 15.86], [3.248, 3.841, 9.588], [5.025, 7.752, 8.443], [9.002, 6.321, 5.214], [6.074, 1.913, 10.148], [10.246, 2.674, 7.756], [9.337, 1.685, 11.706], [6.013, 2.256, 8.589], [9.926, 3.089, 12.358], [3.163, 4.462, 6.995], [10.453, 2.77, 9.375], [4.394, 6.526, 15.494], [0.198, 8.36, 12.121], [3.552, 1.296, 5.674], [1.809, 5.321, 6.693], [2.186, 7.828, 14.799], [9.44, 5.14, 6.242], [1.423, 5.681, 8.246], [2.34, 0.419, 6.308], [0.111, 4.41, 11.716], [8.935, 7.883, 5.574], [7.305, 10.165, 7.16], [1.582, 9.592, 10.153], [2.866, 7.53, 17.392], [4.047, 4.688, 8.387], [1.264, 8.144, 6.073], [5.156, 1.198, 7.692], [0.493, 4.634, 5.972], [6.246, 7.814, 9.492], [2.922, 2.368, 10.241], [9.27, 1.943, 10.094], [9.471, 5.82, 7.72], [0.996, 1.225, 5.903], [10.416, 8.448, 5.169], [1.652, 4.5, 12.233], [2.024, 6.709, 5.826], [6.22, 2.295, 5.564], [6.49, 9.203, 6.112], [7.465, 2.416, 7.88], [5.609, 8.139, 6.967], [10.299, 7.139, 9.879], [2.268, 9.375, 5.786], [1.366, 2.121, 9.869], [5.518, 10.246, 5.377], [4.351, 5.018, 23.75], [0.565, 6.555, 18.348], [6.836, 10.267, 21.982], [8.311, 3.267, 23.369], [9.433, 6.71, 19.625], [9.754, 1.947, 15.832], [0.465, 10.092, 14.577], [1.586, 3.264, 21.983], [4.354, 8.516, 23.746], [6.833, 3.268, 21.986], [9.558, 3.276, 21.782], [4.354, 1.517, 23.747], [-0.006, 8.403, 16.56], [5.721, 5.018, 22.276], [4.311, 10.269, 21.789], [0.364, 3.289, 18.028], [5.495, 4.92, 20.158], [1.586, 6.764, 21.985], [1.911, 1.512, 23.797], [9.606, 1.519, 23.735], [6.621, 8.458, 16.416], [0.472, 5.014, 22.268], [6.233, 1.531, 16.414], [7.165, 8.518, 23.798], [1.91, 5.012, 23.798], [0.217, 1.546, 20.104], [2.963, 1.688, 19.573], [7.896, 3.269, 18.182], [1.42, 1.367, 18.327], [0.476, 8.513, 22.266], [4.307, 6.769, 21.791], [7.894, 10.336, 18.034], [5.355, 10.195, 18.104], [8.228, 5.064, 19.909], [0.759, 3.203, 15.727], [6.574, 5.184, 16.327], [6.68, 8.549, 18.479], [0.476, 1.513, 22.265], [7.166, 1.516, 23.796], [1.768, 2.545, 14.019], [0.007, 10.422, 18.097], [9.23, 10.292, 19.697], [4.197, 3.293, 19.74], [1.911, 8.515, 23.797], [2.009, 1.651, 16.426], [6.835, 6.767, 21.987], [1.588, 10.264, 21.98], [5.84, 10.298, 15.622], [6.383, 9.613, 11.341], [5.401, 8.639, 20.127], [9.604, 5.019, 23.742], [9.361, 3.258, 19.665], [9.606, 8.515, 23.738], [8.312, 6.765, 23.37], [4.306, 3.272, 21.792], [9.559, 6.768, 21.781], [7.164, 5.017, 23.8], [3.056, 3.263, 23.376], [8.312, 10.265, 23.367], [5.723, 1.516, 22.275], [9.562, 10.268, 21.781], [3.058, 10.263, 23.373], [0.162, 8.556, 20.009], [6.795, 5.01, 18.456], [2.535, 10.176, 18.133], [1.214, 8.576, 18.186], [3.058, 6.763, 23.376], [5.724, 8.517, 22.275], [4.0, 10.258, 19.603], [0.202, 4.904, 20.142], [2.413, 4.413, 16.748], [6.712, 1.575, 18.348], [1.361, 4.882, 18.37], [5.457, 1.544, 20.05], [5.257, 3.476, 18.037], [4.454, 4.468, 15.912], [10.368, 0.437, 11.863], [2.868, 4.761, 19.43], [4.801, 0.618, 14.009], [3.307, 2.517, 11.83], [2.437, 0.139, 14.6], [5.832, 0.997, 12.076], [8.101, 6.712, 17.931], [8.182, 8.476, 19.839], [7.553, 10.249, 14.659], [4.025, 9.245, 15.699], [2.807, 8.547, 19.909], [7.893, 1.444, 12.34], [3.885, 6.813, 19.582], [0.134, 7.094, 14.737], [9.262, 10.393, 15.858], [0.231, 5.029, 15.156], [9.951, 5.852, 12.15], [8.188, 1.52, 19.924], [7.398, 6.818, 16.067]]}, "run_times": ["melt and quench of 2 cells with the learned potential PET-MAD, 64 runs (167 atoms): 2,063 to 5,001 s each on 4 vCPUs (AMD EPYC, Intel Xeon).", "r²SCAN relaxation, 128 runs (167 atoms): 434 to 13,799 s each on 16 vCPUs (AMD EPYC, Intel Xeon).", "HSE06 single point, 4 runs (167 atoms): 563 to 1,136 s each on 16 vCPUs (AMD EPYC, Intel Xeon)."]}